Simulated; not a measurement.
{"formula": "Mg2As2O7", "space_group": "C2/m", "property": "Raman spectrum", "method": {"name": "harmonic modes at Γ, from force constants, Born charges and Raman tensors by perturbation theory in r²SCAN, with Placzek's formula for a powder's areas at 532 nm and 300 K, off resonance", "program": "The DFT code, with our own scripts for the modes, their symmetries and their areas", "known_error": "In our tests on 40 insulators, half of 110 measured Raman lines were met within 1.4%, and nine in ten within 7%; none of those crystals had an imaginary mode at Γ."}, "notes": ["Strongest means of largest area. Widths aren't calculated, and a narrow line may stand taller.", "Only a few kinds of bond are examined in naming a mode's motion, so it may also stretch others.", "The remaining notes are on the crystal's structure and ground state.", "The gap in r²SCAN is typically 20 to 30% too narrow, by our tests."], "caution": "Some of these results are doubtful; see the notes after them.", "structure": {"cell": {"a": 6.564, "b": 8.528, "c": 4.773, "beta": 103.41}, "sites": [["Mg", "4g", 0, 0.3109, 0], ["As", "4i", 0.2344, 0, 0.4014], ["O", "2c", 0, 0, 0.5], ["O", "4i", 0.4025, 0, 0.7255], ["O", "8j", 0.2338, 0.1639, 0.2093]], "relaxed_in": "r²SCAN", "starting_structure": "a measured one from the Crystallography Open Database"}, "values": {"lines_allowed_by_symmetry": 15, "strongest_line_cm-1": null, "strongest_line_percent_of_area": null, "strongest_line_efficiency_1e-9_per_cm_per_sr": null, "total_efficiency_1e-9_per_cm_per_sr": null, "lines": [{"frequency_cm-1": 148, "symmetry": "Bg", "area_percent_of_strongest": null, "kinetic_energy_and_motion": "O 54%, As 42%; turns As₂O₇ groups"}, {"frequency_cm-1": 211, "symmetry": "Ag", "area_percent_of_strongest": null, "kinetic_energy_and_motion": "As 54%, O 34%; turns As₂O₇ groups"}, {"frequency_cm-1": 213, "symmetry": "Bg", "area_percent_of_strongest": null, "kinetic_energy_and_motion": "Mg 90%; stretches Mg–O"}, {"frequency_cm-1": 237, "symmetry": "Bg", "area_percent_of_strongest": null, "kinetic_energy_and_motion": "O 45%, Mg 41%"}, {"frequency_cm-1": 308, "symmetry": "Ag", "area_percent_of_strongest": null, "kinetic_energy_and_motion": "As 53%, O 30%, Mg 17%; stretches As–O symmetrically"}, {"frequency_cm-1": 330, "symmetry": "Bg", "area_percent_of_strongest": null, "kinetic_energy_and_motion": "O 75%, Mg 16%; bends As₂O₇ groups"}, {"frequency_cm-1": 339, "symmetry": "Ag", "area_percent_of_strongest": null, "kinetic_energy_and_motion": "O 77%; bends As₂O₇ groups"}, {"frequency_cm-1": 355, "symmetry": "Ag", "area_percent_of_strongest": null, "kinetic_energy_and_motion": "O 77%, Mg 20%; bends As₂O₇ groups"}, {"frequency_cm-1": 397, "symmetry": "Ag", "area_percent_of_strongest": null, "kinetic_energy_and_motion": "Mg 40%, O 36%, As 24%; stretches Mg–O"}, {"frequency_cm-1": 405, "symmetry": "Bg", "area_percent_of_strongest": null, "kinetic_energy_and_motion": "O 46%, Mg 45%; stretches Mg–O"}, {"frequency_cm-1": 449, "symmetry": "Bg", "area_percent_of_strongest": null, "kinetic_energy_and_motion": "O 88%; bends As₂O₇ groups"}, {"frequency_cm-1": 507, "symmetry": "Ag", "area_percent_of_strongest": null, "kinetic_energy_and_motion": "O 66%, As 31%; bends As₂O₇ groups"}, {"frequency_cm-1": 869, "symmetry": "Ag", "area_percent_of_strongest": null, "kinetic_energy_and_motion": "O 94%; stretches As–O"}, {"frequency_cm-1": 893, "symmetry": "Ag", "area_percent_of_strongest": null, "kinetic_energy_and_motion": "O 86%; stretches As–O antisymmetrically"}, {"frequency_cm-1": 902, "symmetry": "Bg", "area_percent_of_strongest": null, "kinetic_energy_and_motion": "O 81%, As 18%; stretches As–O antisymmetrically"}], "optical_modes_by_where_symmetry_allows_them": {"Raman": "8Ag + 7Bg", "infrared": "6Au + 9Bu"}, "mean_electronic_permittivity": 2.97}, "ground_state": {"method": "r²SCAN", "program": "dft", "energy_above_hull_meV_per_atom": 0, "magnetic_order": "none"}, "notes_on_the_results": {"notes": ["By the unsettled areas, the line of largest area, at 869 cm⁻¹ and of symmetry Ag, has an efficiency of 183 × 10⁻⁹ per cm and steradian, and 43% of the area of all the lines. Together, they have 425 × 10⁻⁹ per cm and steradian.", "No strongest line or area counts as a value, since the structure is unstable as calculated.", "In the vibration at 869 cm⁻¹, with the largest move of an atom taken as 0.1 Å, the first-order changes of length include −0.01 to +0.11 Å for As–O (1.67 to 1.71 Å long, and changing most at 1.68) and −0.06 to −0.02 Å for Mg–O (2.05 to 2.22 Å long, and changing most at 2.08).", "For the three strongest lines by the unsettled areas, the sites with at least 15% of the kinetic energy are: O2 (66%) and O3 (28%) in the Ag line at 869 cm⁻¹; As (53%), O2 (18%) and Mg (17%) in the Ag line at 308 cm⁻¹; O3 (66%) and O2 (20%) in the Ag line at 893 cm⁻¹. An element's sites are numbered in the structure's order.", "An imaginary frequency means that in r²SCAN the crystal would distort along that vibration. Moving the atoms along the vibration at 83i cm⁻¹ would lower the space group to C2.", "An imaginary mode, Au at 83i cm⁻¹, isn't Raman-active, and so isn't among the lines.", "Its harmonic spectrum, by frozen waves, has a mode of 83i cm⁻¹ at Γ, so the crystal may distort at 0 K, and all of this is for the undistorted structure."]}, "run_times": {"this_property": ["r²SCAN DFPT Γ-point phonons, permittivity and Born charges with their ground state (11 atoms, 80 k-points, further k-points of its own for the field's response): 18 s on 16 vCPUs (AMD EPYC).", "r²SCAN DFPT Raman tensors and χ⁽²⁾ with their ground state (11 atoms, 36 k-points, 5×5×5 k-mesh for the density and further k-points of its own for the field's response): 35 s on 16 vCPUs (AMD EPYC).", "Together these used 14 vCPU-minutes."]}}